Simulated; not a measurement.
{"formula": "ZrTi2Ni3PdAs4", "space_group": "Pm", "property": "band gap", "method": {"name": "HSE06, without phonons or spin–orbit coupling", "program": "dft", "known_error": "In our tests HSE06 closed several narrow gaps, of up to 0.3 eV, and an optical one of 0.75 eV. A zero can also be false where the real crystal has a lower symmetry."}, "structure": {"cell": {"a": 6.415, "b": 3.761, "c": 7.124, "beta": 91.25}, "sites": [["Zr", "1a", 0, 0, 0], ["Ti", "1a", 0.4914, 0, 0.8499], ["Ti", "1b", 0.5517, 0.5, 0.4768], ["Ni", "1a", 0.4161, 0, 0.2225], ["Ni", "1a", 0.872, 0, 0.6193], ["Ni", "1b", 0.6636, 0.5, 0.1114], ["Pd", "1b", 0.1692, 0.5, 0.7199], ["As", "1a", 0.2743, 0, 0.5217], ["As", "1a", 0.7823, 0, 0.3042], ["As", "1b", 0.2944, 0.5, 0.0648], ["As", "1b", 0.7668, 0.5, 0.7918]], "relaxed_in": "r²SCAN", "starting_structure": "a calculated one from the Open Quantum Materials Database"}, "values": {"band_gap_eV": 0.0}, "ground_state": {"method": "r²SCAN", "program": "dft", "energy_above_hull_meV_per_atom": 36, "band_gap_eV": 0.0, "magnetic_order": "none"}, "notes_on_the_results": {"notes": ["The valence and conduction bands overlap, by at least 0.46 eV."]}, "run_times": {"this_property": ["HSE06 single point with band energies (11 atoms, 105 k-points, bands at 15 k-points): 57 s on 16 vCPUs (AMD EPYC)."]}}